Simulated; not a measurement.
{"formula": "Dy2O3", "space_group": "Ia-3", "property": "a dopant's or impurity's charge states, levels and formation energy", "of": {"defect": "Pt on Dy's site", "site": ["Dy", "24d", 0.2823, 0, 0.25]}, "series": ["Guests on Dy's site in Dy2O3 (Ia-3)", "Pt on Dy's site in different crystals"], "results": {"r²SCAN": {"method": {"name": "r²SCAN supercell at one k-point, searched from several starting structures in PBEsol, corrected for its size, and set against HSE06's band edges, with the energies of the states that are stable or nearly so from a larger supercell of 160 atoms", "program": "VASP 6.6.1 for the supercells and the alignment of the band edges, and our DFT code for the host's permittivities, gap in HSE06 and competing phases, with our own scripts for the search, the relaxations and the size correction", "known_error": "As it's run here, against 33 measured levels of 4d and 5d metals on a site (21 in Si or Ge), this method was 0.18 eV off on average, or 14% of the gap (35% at worst), and mostly too high, where guessing mid-gap is 26% off. Any that it didn't find in the gap (5) count as at its edge. That passed our mark. The tests of the method as it's run here weren't blind: the calculation, and our rules for which values count, were refined after results on those cases had been seen, though nothing was fitted to them. Formation energies were checked only for 8 interstitial 3d metals in Si, and were 0.43 eV (16%) from measured ones on average, and mostly too low.", "formation_energies": "They are VASP's, all lowered by 0.29 eV, which is our DFT code's difference from it on single points at a charge of −1, each with its own elements. That is because VASP's PAW files here are lighter. For these runs in our DFT code, VASP's structures were stretched evenly by 0.67% in length, to its own lattice for this crystal."}, "values": {"host_band_gap_in_HSE06_eV": 5.45, "stable_charges": [3, 2, 1, 0, -1, -3], "transition_levels": [{"charges": "+3/+2", "above_valence_band_eV": 0.43, "below_conduction_band_eV": 5.02}, {"charges": "+2/+1", "above_valence_band_eV": 1.2, "below_conduction_band_eV": 4.25}, {"charges": "+1/0", "above_valence_band_eV": 2.59, "below_conduction_band_eV": 2.86}, {"charges": "0/-1", "above_valence_band_eV": 2.61, "below_conduction_band_eV": 2.84}, {"charges": "-1/-3", "above_valence_band_eV": 3.78, "below_conduction_band_eV": 1.67}], "formation_energy_with_fermi_level_at_valence_band_top_eV": {"+3": -1.85, "+2": -1.42, "+1": -0.21, "0": 2.38, "-1": 5.0, "-2": 8.92, "-3": 12.56}, "formation_energy_with_fermi_level_in_mid_gap_eV": 2.27, "growth_for_these_energies": {"favours_the_defect": "most", "chemical_potentials_from_elements_at_0_K_eV": {"Pt": 0.0, "Dy": -7.46}, "in_equilibrium_with": ["elemental Pt", "solid Dy₂Pt₂O₇ from the Materials Project"]}, "unpaired_electrons_outside_4f_shells": {"+3": 2, "+2": 1, "+1": 0, "0": 1, "-1": 0, "-3": 0}, "capture_of_a_carrier": {"charge_before": 0, "captures": "electron", "zero_phonon_line_eV": 2.84, "relaxation_energy_eV": 1.42, "mean_phonon_energy_meV": 43, "huang_rhys_factor": null, "classical_barrier_to_nonradiative_capture_eV": 0.35, "emission_peak_if_radiative_eV": 1.42, "emission_width_at_300_K_eV": 0.71}}, "bader_charges": {"method": "Bader's partition of r²SCAN's density in our DFT code, on VASP's structures and spins, in units of e. They are usually much smaller than formal charges. For these runs in our DFT code, VASP's structures were stretched evenly by 0.67% in length, to its own lattice for this crystal.", "by_the_cell's_charge": {"+3": {"guest": 1.87, "atom_that_it_replaces": 2.16, "nearest_neighbours": [{"element": "O", "count": 6, "mean_charge": -1.12, "in_the_perfect_crystal": -1.44}]}, "+2": {"guest": 1.72, "atom_that_it_replaces": 2.16, "nearest_neighbours": [{"element": "O", "count": 6, "mean_charge": -1.18, "in_the_perfect_crystal": -1.44}]}, "+1": {"guest": 1.51, "atom_that_it_replaces": 2.16, "nearest_neighbours": [{"element": "O", "count": 6, "mean_charge": -1.24, "in_the_perfect_crystal": -1.44}]}, "0": {"guest": 1.17, "atom_that_it_replaces": 2.16, "nearest_neighbours": [{"element": "O", "count": 5, "mean_charge": -1.27, "in_the_perfect_crystal": -1.44}]}, "−1": {"guest": 0.73, "atom_that_it_replaces": 2.16, "nearest_neighbours": [{"element": "O", "count": 4, "mean_charge": -1.28, "in_the_perfect_crystal": -1.44}]}, "−3": {"guest": -0.19, "atom_that_it_replaces": 2.16, "nearest_neighbours": [{"element": "O", "count": 2, "mean_charge": -1.3, "in_the_perfect_crystal": -1.44}]}}}, "second_code": {"method": "Our DFT code repeated the stable states in r²SCAN as single points on VASP's structures and spins, with its own PAW files and its own energies of the elements. It then searched each for a lower electronic state, with the spin free and the atoms held. The structures, the band edges, any change in a larger supercell and any hydrogen-like estimate are taken from the first calculation, so those aren't checked. For these runs in our DFT code, VASP's structures were stretched evenly by 0.67% in length, to its own lattice for this crystal.", "levels_above_valence_band": {"(+3/+2)": {"VASP_eV": 0.43, "dft_eV": 0.49, "difference_as_percent_of_the_gap": 1.0}, "(+2/+1)": {"VASP_eV": 1.2, "dft_eV": 1.26, "difference_as_percent_of_the_gap": 1.0}, "(+1/0)": {"VASP_eV": 2.59, "dft_eV": 2.61, "difference_as_percent_of_the_gap": 0.2}, "(0/−1)": {"VASP_eV": 2.61, "dft_eV": 2.59, "difference_as_percent_of_the_gap": -0.5}, "(−1/−3)": {"VASP_eV": 3.78, "dft_eV": 3.74, "difference_as_percent_of_the_gap": -0.8}}, "formation_energy_from_the_elements_in_mid_gap": {"VASP_eV": 10.01, "dft_eV": 9.73, "difference_as_percent": -2.9}, "search_by_charge": {"+3": "It found no state more than 0.05 eV lower.", "+2": "It found no state more than 0.05 eV lower.", "+1": "It found no state more than 0.05 eV lower.", "0": "It found no state more than 0.05 eV lower.", "−1": "It found no state more than 0.05 eV lower.", "−3": "It found no state more than 0.05 eV lower."}}, "g0w0": {"method": "Our DFT code ran G₀W₀ from r²SCAN, without spin–orbit coupling, on the host's own cell, with a k-mesh of 2×2×2, and on the defect's closed shells, with the supercell's 80 sites and one k-point. A closed shell's quasiparticle gives the level with the atoms held, and our own code corrects that for the cell's size, taking its charge as a point. VASP's energy of the relaxation that follows is added where an electron leaves, and subtracted where one arrives. A level that takes several electrons at once is the mean of its steps. These levels weren't converged in the cell's size or checked against measurements, and a d or f level can depend strongly on the functional from which G₀W₀ starts.", "host's_gap_eV": 5.9, "levels": {"(+2/+1)": {"r²SCAN's_level_as_percent_of_HSE06's_gap": 22, "G₀W₀'s_level_above_its_valence_band_eV": 1.07, "as_percent_of_its_gap": 18, "steps": [{"from_charge": 1, "to_charge": 2, "G₀W₀'s_level_with_the_atoms_held_eV": 0.48, "r²SCAN's_relaxation_energy_eV": 0.65, "change_in_a_larger_supercell_eV": -0.06}]}, "(+1/0)": {"r²SCAN's_level_as_percent_of_HSE06's_gap": 48, "G₀W₀'s_level_above_its_valence_band_eV": 2.62, "as_percent_of_its_gap": 44, "steps": [{"from_charge": 1, "to_charge": 0, "G₀W₀'s_level_with_the_atoms_held_eV": 4.39, "r²SCAN's_relaxation_energy_eV": 1.77, "change_in_a_larger_supercell_eV": -0.01}]}, "(0/−1)": {"r²SCAN's_level_as_percent_of_HSE06's_gap": 48, "G₀W₀'s_level_above_its_valence_band_eV": 2.64, "as_percent_of_its_gap": 45, "steps": [{"from_charge": -1, "to_charge": 0, "G₀W₀'s_level_with_the_atoms_held_eV": 1.51, "r²SCAN's_relaxation_energy_eV": 1.09, "change_in_a_larger_supercell_eV": 0.03}]}, "(−1/−3)": {"r²SCAN's_level_as_percent_of_HSE06's_gap": 69, "doubt": "Our DFT code warned of this quasiparticle, or it mixes several of r²SCAN's orbitals.", "G₀W₀'s_level_above_its_valence_band_eV": 3.91, "as_percent_of_its_gap": 66, "steps": [{"from_charge": -1, "to_charge": -2, "G₀W₀'s_level_with_the_atoms_held_eV": 5.79, "r²SCAN's_relaxation_energy_eV": 1.73, "change_in_a_larger_supercell_eV": 0.01}, {"from_charge": -3, "to_charge": -2, "G₀W₀'s_level_with_the_atoms_held_eV": 2.6, "change_in_a_larger_supercell_eV": -0.01}]}}}}, "HSE06": {"method": {"name": "HSE06 supercell at one k-point, with the atoms relaxed from where r²SCAN left them after a search in PBEsol, and also from where the other hybrid did, and corrected for its size, with r²SCAN's changes of energy in a larger supercell of 160 atoms", "program": "Our DFT code, after the semilocal runs in VASP 6.6.1, with our own scripts for the search, the relaxations and the size correction", "known_error": "As it's run here, against 33 measured levels of 4d and 5d metals on a site (21 in Si or Ge), this method was 0.12 eV off on average, or 10% of the gap (32% at worst), and mostly too high, where guessing mid-gap is 26% off. Any that it didn't find in the gap (6) count as at its edge. That passed our mark. The tests of the method as it's run here weren't blind: the calculation, and our rules for which values count, were refined after results on those cases had been seen, though nothing was fitted to them."}, "values": {"host_band_gap_eV": 5.46, "stable_charges": [3, 2, 1, -1, -3], "further_charges_may_be_stable": true, "transition_levels": [{"charges": "+3/+2", "above_valence_band_eV": 0.07, "below_conduction_band_eV": 5.39}, {"charges": "+2/+1", "above_valence_band_eV": 0.98, "below_conduction_band_eV": 4.48}, {"charges": "+1/-1", "above_valence_band_eV": 2.64, "below_conduction_band_eV": 2.83}, {"charges": "-1/-3", "above_valence_band_eV": 3.9, "below_conduction_band_eV": 1.56}]}}, "DD-RSH-CAM": {"method": {"name": "DD-RSH-CAM supercell at one k-point, with the atoms relaxed from where r²SCAN left them after a search in PBEsol, and also from where the other hybrid did, and corrected for its size, with r²SCAN's changes of energy in a larger supercell of 160 atoms", "program": "Our DFT code, after the semilocal runs in VASP 6.6.1, with our own scripts for the search, the relaxations and the size correction", "known_error": "As it's run here, against 31 measured levels of 4d and 5d metals on a site (21 in Si or Ge), this method was 0.17 eV off on average, or 13% of the gap (32% at worst), and mostly too high, where guessing mid-gap is 25% off. Any that it didn't find in the gap (6) count as at its edge. That passed our mark. It gave no value for 2 more. The tests of the method as it's run here weren't blind: the calculation, and our rules for which values count, were refined after results on those cases had been seen, though nothing was fitted to them."}, "values": {"host_band_gap_eV": 6.73, "stable_charges": [3, 2, 1, 0, -1, -3], "further_charges_may_be_stable": true, "transition_levels": [{"charges": "+3/+2", "above_valence_band_eV": 0.99, "below_conduction_band_eV": 5.74}, {"charges": "+2/+1", "above_valence_band_eV": 1.68, "below_conduction_band_eV": 5.04}, {"charges": "+1/0", "above_valence_band_eV": 3.44, "below_conduction_band_eV": 3.29}, {"charges": "0/-1", "above_valence_band_eV": 3.53, "below_conduction_band_eV": 3.2}, {"charges": "-1/-3", "above_valence_band_eV": 4.89, "below_conduction_band_eV": 1.84}], "capture_of_a_carrier": {"charge_before": 0, "captures": "hole", "zero_phonon_line_eV": 3.44, "relaxation_energy_eV": 2.06, "mean_phonon_energy_meV": 41, "huang_rhys_factor": 50.4, "classical_barrier_to_nonradiative_capture_eV": 0.23, "emission_peak_if_radiative_eV": 1.38, "emission_width_at_300_K_eV": 0.84}}}}, "formation_energy_from_the_elements_in_mid_gap": {"about": "The guest comes from its element at 0 K, and any atom that it replaces returns to its own, so no compound limits their chemical potentials. The Fermi level is in the middle of HSE06's gap, and each method has its own lowest charge there. The elements have r²SCAN's structures and magnetic orders in each method, but for weak moments and moves worth under 0.05 eV, and any change that r²SCAN found in a larger supercell is added in each. Unless it's noted otherwise, the r²SCAN and rev-vdW-DF2 values are VASP's, shifted by our DFT code's difference from it on single points in r²SCAN. The HSE06 value comes from the same code and supercells as its levels, with no dispersion forces. The rev-vdW-DF2 value comes from single points in VASP on r²SCAN's structures and spins, at each charge within 0.5 eV of the lowest in r²SCAN. HSE06's and rev-vdW-DF2's formation energies haven't been checked against measurements. The shift of VASP's values is 0.29 eV downwards. The 4f electrons of Dy are held in the core, in the metal too, which may move all these values alike by some tenths of an eV.", "r²SCAN": {"program": "VASP, shifted towards our DFT code", "charge": -1, "energy_eV": 9.73}, "HSE06": {"no_value": "It isn't settled in this method."}, "rev-vdW-DF2": {"program": "VASP, shifted towards our DFT code", "charge": -1, "energy_eV": 9.39}, "agreement": {"on_the_sign": "they agree", "spread_eV": 0.34, "spread_as_percent_of_the_mean_size": 4}}, "explaining_quantities": {"about": "These are for the first supercell, and the charges that came out stable, except those whose energy is only an estimate. Each functional relaxes from the last one's structure, and stops once it's predicted to gain under 8 meV more (16 in r²SCAN, after its first step), so distances may be a few hundredths of an Å off its own minimum, or still the last one's. One k-point can split bonds that should be equal, by as much as 6% for a soft centre in a narrow gap, and so a splitting of that size doesn't show a real distortion. A guest's move off its site may be false too. Orbitals are Kohn–Sham ones at the supercell's one k-point, which misses the band edges, and count from that functional's own valence-band top with no correction for the cell's charge, so they aren't transition levels. The nearest atoms needn't all be bonded.", "host_band_edges_on_r²SCAN's_structure_with_the_mean_potentials_aligned": {"r²SCAN": {"valence_band_top_eV": 0.0, "conduction_band_bottom_eV": 4.52}, "HSE06": {"valence_band_top_eV": -0.75, "conduction_band_bottom_eV": 4.7}}, "host_static_permittivity_in_r²SCAN_principal_values": [12.7, 12.7, 12.7], "r²SCAN": {"moments_and_shares": "within VASP's atomic spheres", "nearest_atoms_of_the_replaced_atom_Å": {"O": [2.25, 2.25, 2.26, 2.26, 2.34, 2.34]}, "by_charge": {"+3": {"no_atom_moved_in_this_functional": true, "nearest_atoms_Å": {"O": [1.94, 1.94, 2.0, 2.0, 2.09, 2.1]}, "guest_off_its_site_Å": 0.02, "largest_move_of_a_host_atom_Å": 0.47, "the_cell's_moment_μB": 2, "moment_on_the_guest_μB": 0.69, "highest_filled_orbital": {"eV": -0.03, "percent_on_the_guest": 21}, "lowest_empty_orbital": {"eV": 0.28, "percent_on_the_guest": 36}}, "+2": {"no_atom_moved_in_this_functional": true, "nearest_atoms_Å": {"O": [2.03, 2.11, 2.11]}, "guest_off_its_site_Å": 0.03, "largest_move_of_a_host_atom_Å": 0.31, "the_cell's_moment_μB": 1, "moment_on_the_guest_μB": 0.43, "highest_filled_orbital": {"eV": 0.22, "percent_on_the_guest": 36}, "lowest_empty_orbital": {"eV": 0.86, "percent_on_the_guest": 45}}, "+1": {"no_atom_moved_in_this_functional": true, "nearest_atoms_Å": {"O": [2.08, 2.08, 2.11, 2.11, 2.11, 2.11]}, "guest_off_its_site_Å": 0.07, "largest_move_of_a_host_atom_Å": 0.23, "the_cell's_moment_μB": 0, "highest_filled_orbital": {"eV": 0.82, "percent_on_the_guest": 47}, "lowest_empty_orbital": {"eV": 2.99, "percent_on_the_guest": 53}}, "0": {"nearest_atoms_Å": {"O": [2.06, 2.06, 2.15, 2.16, 2.41, 2.72]}, "guest_off_its_site_Å": 0.15, "largest_move_of_a_host_atom_Å": 0.33, "the_cell's_moment_μB": 1, "moment_on_the_guest_μB": 0.61, "highest_filled_orbital": {"eV": 0.99, "percent_on_the_guest": 49}, "lowest_empty_orbital": {"eV": 2.33, "percent_on_the_guest": 64}}, "-1": {"nearest_atoms_Å": {"O": [2.01, 2.1, 2.11, 2.12], "Dy": [3.24, 3.27]}, "guest_off_its_site_Å": 0.85, "largest_move_of_a_host_atom_Å": 0.39, "the_cell's_moment_μB": 0, "highest_filled_orbital": {"eV": 1.44, "percent_on_the_guest": 63}, "lowest_empty_orbital": {"eV": 3.88, "percent_on_the_guest": 56}}, "-3": {"nearest_atoms_Å": {"O": [2.05, 2.84, 2.89], "Dy": [2.9, 2.98]}, "guest_off_its_site_Å": 1.31, "largest_move_of_a_host_atom_Å": 0.53, "the_cell's_moment_μB": 0, "highest_filled_orbital": {"eV": 1.85, "percent_on_the_guest": 68}, "lowest_empty_orbital": {"eV": 5.05, "percent_on_the_guest": 4}}}}, "HSE06": {"moments_and_shares": "Hirshfeld's and Voronoi's, in our DFT code", "nearest_atoms_of_the_replaced_atom_Å": {"O": [2.25, 2.25, 2.26, 2.26, 2.34, 2.34]}, "by_charge": {"+3": {"nearest_atoms_Å": {"O": [1.88, 1.88, 1.96, 1.96, 2.06, 2.06]}, "guest_off_its_site_Å": 0.01, "largest_move_of_a_host_atom_Å": 0.53, "the_cell's_moment_μB": 2, "moment_on_the_guest_μB": 0.81, "highest_filled_orbital": {"eV": -0.08, "percent_on_the_guest": 2}, "lowest_empty_orbital": {"eV": 1.27, "percent_on_the_guest": 35}}, "+2": {"nearest_atoms_Å": {"O": [1.97, 1.97, 1.99, 1.99, 2.07, 2.07]}, "guest_off_its_site_Å": 0.03, "largest_move_of_a_host_atom_Å": 0.36, "the_cell's_moment_μB": 1, "moment_on_the_guest_μB": 0.47, "highest_filled_orbital": {"eV": 0.2, "percent_on_the_guest": 28}, "lowest_empty_orbital": {"eV": 2.04, "percent_on_the_guest": 44}}, "+1": {"nearest_atoms_Å": {"O": [2.06, 2.06, 2.07, 2.07, 2.07, 2.08]}, "guest_off_its_site_Å": 0.08, "largest_move_of_a_host_atom_Å": 0.27, "the_cell's_moment_μB": 0, "highest_filled_orbital": {"eV": 0.83, "percent_on_the_guest": 40}, "lowest_empty_orbital": {"eV": 4.58, "percent_on_the_guest": 45}}, "-1": {"nearest_atoms_Å": {"O": [1.99, 2.08, 2.08, 2.09], "Dy": [3.24, 3.27]}, "guest_off_its_site_Å": 0.84, "largest_move_of_a_host_atom_Å": 0.39, "the_cell's_moment_μB": 0, "highest_filled_orbital": {"eV": 1.46, "percent_on_the_guest": 56}, "lowest_empty_orbital": {"eV": 5.39, "percent_on_the_guest": 43}}, "-3": {"nearest_atoms_Å": {"O": [2.0, 2.03, 2.82, 2.91], "Dy": [2.89, 2.98]}, "guest_off_its_site_Å": 1.31, "largest_move_of_a_host_atom_Å": 0.54, "the_cell's_moment_μB": 0, "highest_filled_orbital": {"eV": 2.13, "percent_on_the_guest": 55}, "lowest_empty_orbital": {"eV": 6.01, "percent_on_the_guest": 2}}}}, "DD-RSH-CAM": {"moments_and_shares": "Hirshfeld's and Voronoi's, in our DFT code", "nearest_atoms_of_the_replaced_atom_Å": {"O": [2.25, 2.25, 2.26, 2.26, 2.34, 2.34]}, "by_charge": {"+3": {"nearest_atoms_Å": {"O": [1.89, 1.89, 1.99, 2.0, 2.05, 2.05]}, "guest_off_its_site_Å": 0.06, "largest_move_of_a_host_atom_Å": 0.69, "the_cell's_moment_μB": 2, "moment_on_the_guest_μB": 0.32, "highest_filled_orbital": {"eV": 0.0, "percent_on_the_guest": 18}, "lowest_empty_orbital": {"eV": 3.57, "percent_on_the_guest": 16}}, "+2": {"nearest_atoms_Å": {"O": [1.96, 1.96, 1.98, 1.98, 2.06, 2.06]}, "guest_off_its_site_Å": 0.02, "largest_move_of_a_host_atom_Å": 0.37, "the_cell's_moment_μB": 1, "moment_on_the_guest_μB": 0.48, "highest_filled_orbital": {"eV": 0.1, "percent_on_the_guest": 23}, "lowest_empty_orbital": {"eV": 3.56, "percent_on_the_guest": 45}}, "+1": {"nearest_atoms_Å": {"O": [2.04, 2.04, 2.05, 2.05, 2.06, 2.06]}, "guest_off_its_site_Å": 0.08, "largest_move_of_a_host_atom_Å": 0.29, "the_cell's_moment_μB": 0, "highest_filled_orbital": {"eV": 0.78, "percent_on_the_guest": 36}, "lowest_empty_orbital": {"eV": 6.26, "percent_on_the_guest": 43}}, "0": {"nearest_atoms_Å": {"O": [2.11, 2.12, 2.34, 2.71]}, "guest_off_its_site_Å": 0.15, "largest_move_of_a_host_atom_Å": 0.32, "the_cell's_moment_μB": 1, "moment_on_the_guest_μB": 0.68, "highest_filled_orbital": {"eV": 1.05, "percent_on_the_guest": 37}, "lowest_empty_orbital": {"eV": 5.46, "percent_on_the_guest": 58}}, "-1": {"nearest_atoms_Å": {"O": [1.98, 2.07, 2.07, 2.09], "Dy": [3.26, 3.28]}, "guest_off_its_site_Å": 0.82, "largest_move_of_a_host_atom_Å": 0.4, "the_cell's_moment_μB": 0, "highest_filled_orbital": {"eV": 1.45, "percent_on_the_guest": 55}, "lowest_empty_orbital": {"eV": 7.01, "percent_on_the_guest": 30}}, "-3": {"nearest_atoms_Å": {"O": [2.0, 2.83, 2.92], "Dy": [2.89, 2.97]}, "guest_off_its_site_Å": 1.31, "largest_move_of_a_host_atom_Å": 0.57, "the_cell's_moment_μB": 0, "highest_filled_orbital": {"eV": 2.52, "percent_on_the_guest": 57}, "lowest_empty_orbital": {"eV": 7.33, "percent_on_the_guest": 1}}}}}, "structure": {"host": {"relaxed_in": "r²SCAN", "relaxed_by": "VASP 6.6.1", "cell": {"a": 10.599}, "sites": [["Dy", "8a", 0, 0, 0], ["Dy", "24d", 0.2823, 0, 0.25], ["O", "48e", 0.0986, 0.1412, 0.6295]], "starting_structure": "a calculated one from the Materials Project"}, "defect_in_r²SCAN": {"supercell_vectors_Å": [[0.0, 0.0, -10.599], [0.0, 10.599, 0.0], [10.599, 0.0, 0.0]], "the_16_nearest_atoms_from_the_guest_by_charge_Å": {"+3": [["O", 0.37, -1.28, 1.41], ["O", 0.38, 1.27, -1.41], ["O", -1.43, 0.96, 1.01], ["O", -1.43, -0.96, -1.01], ["O", 1.23, 1.26, 1.14], ["O", 1.23, -1.27, -1.14], ["Dy", -0.34, 2.29, 2.65], ["Dy", -0.34, -2.29, -2.65], ["Dy", 2.31, 2.67, -0.32], ["Dy", 2.31, -2.68, 0.32], ["Dy", 2.36, 0.0, -2.69], ["Dy", 2.36, 0.0, 2.7], ["O", 3.62, 1.06, -1.16], ["O", 3.62, -1.07, 1.16], ["Dy", -3.0, 0.06, -2.65], ["Dy", -3.0, -0.06, 2.65]], "+2": [["O", 0.51, -1.28, 1.47], ["O", 0.51, 1.28, -1.47], ["O", -1.46, -0.96, -1.03], ["O", -1.46, 0.96, 1.03], ["O", 1.2, -1.29, -1.14], ["O", 1.21, 1.29, 1.14], ["Dy", -0.35, -2.28, -2.64], ["Dy", -0.35, 2.28, 2.64], ["Dy", 2.27, 2.66, -0.34], ["Dy", 2.27, -2.66, 0.34], ["Dy", 2.3, 0.02, -2.67], ["Dy", 2.3, -0.02, 2.67], ["O", 3.62, 1.06, -1.16], ["O", 3.62, -1.06, 1.16], ["Dy", -3.0, 0.06, -2.64], ["Dy", -3.0, -0.06, 2.65]], "+1": [["O", -1.51, 0.98, 1.05], ["O", -1.51, -0.98, -1.06], ["O", 1.19, -1.3, -1.15], ["O", 1.19, 1.31, 1.15], ["O", 0.52, -1.33, 1.55], ["O", 0.53, 1.33, -1.56], ["Dy", 2.23, 0.05, -2.66], ["Dy", 2.23, -0.05, 2.66], ["Dy", 2.22, -2.65, 0.36], ["Dy", 2.22, 2.65, -0.36], ["Dy", -0.39, -2.27, -2.62], ["Dy", -0.39, 2.27, 2.62], ["O", 3.59, -1.06, 1.16], ["O", 3.59, 1.06, -1.16], ["Dy", -3.01, -0.06, 2.62], ["Dy", -3.01, 0.06, -2.63]], "0": [["O", -1.45, -0.92, -1.14], ["O", -1.45, 1.05, 1.02], ["O", 1.28, -1.25, -1.19], ["O", 1.28, 1.37, 1.06], ["O", 0.99, -1.39, 1.71], ["O", 1.06, 1.6, -1.93], ["Dy", -0.21, 2.33, 2.55], ["Dy", -0.21, -2.2, -2.68], ["Dy", 2.39, -2.55, 0.32], ["Dy", 2.44, 0.05, 2.56], ["Dy", 2.38, 2.67, -0.47], ["Dy", 2.42, 0.1, -2.7], ["Dy", -2.85, 0.02, 2.58], ["Dy", -2.87, -2.59, -0.39], ["Dy", -2.85, 0.11, -2.71], ["Dy", -0.25, -2.95, 2.6]], "-1": [["O", -1.33, -0.13, -1.51], ["O", 1.27, -0.58, 1.56], ["O", 1.39, -0.86, -1.33], ["O", -1.17, 1.5, 0.93], ["Dy", -2.59, -1.86, -0.56], ["Dy", -0.01, -2.23, 2.39], ["Dy", 2.66, -1.9, 0.18], ["Dy", -0.04, -1.56, -2.9], ["O", 1.85, 2.49, 1.23], ["O", 1.35, 2.29, -2.06], ["Dy", -2.61, 0.68, 2.43], ["O", -1.63, -3.12, 1.04], ["Dy", 2.72, 0.83, 2.38], ["O", -1.14, -0.66, 3.51], ["Dy", 0.08, 2.98, 2.38], ["O", -1.16, -3.17, -1.84]], "-3": [["O", -1.25, 0.18, -1.58], ["O", 1.38, -0.28, 1.5], ["O", -1.27, 2.39, 0.86], ["O", 2.07, -0.56, -1.94], ["Dy", 0.02, -1.84, 2.23], ["Dy", -2.51, -1.46, -0.68], ["Dy", 2.67, -1.43, -0.05], ["Dy", 0.16, -1.08, -2.92], ["O", -1.63, -2.75, 0.91], ["Dy", -2.44, 1.12, 2.16], ["O", 1.35, -3.14, 0.8], ["O", -1.07, -0.23, 3.38], ["O", -1.06, -2.75, -2.02], ["O", 1.88, 2.89, 1.06], ["Dy", 2.74, 1.25, 2.23], ["O", -3.65, -0.35, 0.89]]}}}, "notes": {"on all the methods": ["Charges from +3 to −3 were calculated, in a supercell of 80 atoms whose images lie 10.6 Å apart. There, at one mean-value k-point, away from Γ, VASP relaxed 132 defect structures with PBEsol, and then, with r²SCAN, the best at each charge that the defect held. A relaxation stops, often at its first step in the second functional, once it is predicted to gain under 4 meV more in the first or 8 meV in the second (16 after its first step), and that gain is counted. One that runs out of steps may have up to 50 meV left. The size correction (after Kumagai and Oba) uses a static permittivity of 12.7. Of the structures in PBEsol, 52 began from random distortions on the reported site, at charges of +3, +2, +1, 0, −1, −2 and −3. Where PBEsol left other forms near the best there, the lowest few were relaxed in r²SCAN too. Last, twelve in PBEsol began from the best structure of a nearby charge. That stage found no clearly lower state that is counted. Since the first supercell's size can decide between close structures, one more of them, at a charge of 0, was relaxed in r²SCAN in a larger one too. No clearly lower state came of that. Each of two sites of Dy had its own search through the charges. The numbers here are for the site Dy2, on which the defect costs least in r²SCAN, to within 0.05 eV, at a charge of −1.", "The levels on the other site are only for information, and are from r²SCAN's energies in the first supercell, counted from HSE06's valence-band top. On Dy1 it costs 0.58 eV less in mid-gap, and has (+3/+2) at 0.39 eV; (+2/+1) at 0.82 eV; (+1/0) at 3.16 eV; (0/−1) at 3.24 eV; (−1/−3) at 3.80 eV.", "Only the nearest neighbours are listed, so longer bonds may be left out.", "An element's sites are numbered in the order in which the structure lists them.", "Every value leaves out spin–orbit coupling, which in r²SCAN narrows the host's gap by 0.02 eV (0%). It is strong in the 5d shell of Pt, so any level or spin that involves that shell is less sure.", "The host was relaxed with its symmetry kept. On a coarser k-mesh that both codes took, VASP's gap with the supercell's PAW files differs from our DFT code's in HSE06 by +0.041 eV (+0.7%), and in DD-RSH-CAM by +0.044 eV (+0.7%). The conduction-band bottom is set by our DFT code's gap, so depths below it from VASP's cells would change by as much against VASP's own.", "DD-RSH-CAM's share of exact exchange comes from the electronic permittivity in r²SCAN, and wasn't made self-consistent. Fitted to the screening in the random-phase approximation on r²SCAN's bands, its inverse range is 1.41 Å⁻¹.", "The search can still miss a lower structure. In 91 settled defects of a random sample, twelve further random starting structures at each charge that they held lowered the least energy at some Fermi level by over 0.1 eV in 11, in r²SCAN's first supercell. The median of those falls was 0.4 eV (17% of the gap), and the largest 1.9 eV. Counting unstable charges too, 27 of 424 states fell by over 0.1 eV. This record's values include no such further random structures.", "Our DFT code ran the hybrids, and any G₀W₀, on VASP's lattice, where its own r²SCAN has this crystal under a pressure of 3.3 GPa. ", "To scale any error here, 0.1 eV is 1.8% of this crystal's gap in HSE06. The tests and other runs of ours that the methods' notes cite mostly used earlier builds of the programs."], "on r²SCAN": ["Aligned by the mean electrostatic potential, HSE06's valence-band top lies 0.75 eV below r²SCAN's, and its conduction-band bottom 0.18 eV above r²SCAN's, whose gap is 4.52 eV with the supercell's settings. The 4f electrons of Dy are held in the core, so any band edge, level or trapping that they would bring is left out. Unless it is said below, a deep level stays put while those edges move, so its depth changes by that edge's shift.", "With r²SCAN, VASP also relaxed the states that are stable or nearly so in a larger supercell, of 160 atoms whose images lie 15.0 Å apart, and corrected them likewise. That changed their energies by +0.11 eV at +3, +0.06 eV at +2, 0.00 eV at +1, 0.00 eV at 0, +0.03 eV at −1, +0.04 eV at −2 and +0.03 eV at −3. The results include those changes, while the structures and the relaxation that follows a capture are the first cell's. Any other charge takes the change of the nearest one that was repeated. Counting from the valence-band top, the first cell alone gave (+3/+2) at 0.48 eV; (+2/+1) at 1.26 eV; (+1/−1) at 2.59 eV; (−1/−3) at 3.78 eV.", "The level (−1/−3) takes more than one electron at once (negative U), and there the charge −2 lies 0.14 eV higher.", "At a charge of +1, it has 6 O at 2.08 to 2.11 Å, where Dy had 6 O at 2.25 to 2.34 Å. At a charge of 0, with one unpaired electron and 64% of the atoms' spin on one Pt, it has 5 O at 2.06 to 2.41 Å, where Dy had 6 O at 2.25 to 2.34 Å (of which 1 O is now 2.72 Å away). At a charge of +3, with two unpaired electrons and 69% of the atoms' spin on one Pt and two O, it has 6 O at 1.94 to 2.10 Å, where Dy had 6 O at 2.25 to 2.34 Å. At a charge of −1, it has 4 O at 2.01 to 2.12 Å, where Dy had 6 O at 2.25 to 2.34 Å (of which 2 O are now 3.33 to 3.37 Å away), and lies 0.9 Å off the site.", "At a charge of 0 the defect can capture an electron from the conduction-band bottom, which frees 2.84 eV. The atoms then move, by 11.3 amu^½ Å in mass-weighted distance, and give 1.42 eV to phonons, so the emission peaks at 1.42 eV. Of that relaxation, 0.33 eV is the correction for the cell's size, mostly for the ions' polarisation beyond it. The motion and its forces are only those within the cell. By the forces that set off that motion, the phonons' mean energy is 43 meV. That makes the band 0.58 eV wide at half its height in the cold, and 0.71 eV at 300 K. The two states' parabolas cross 0.35 eV up, which is the classical barrier to capture without light. Any error in HSE06's gap passes into these energies. Stiff modes rule the phonons' mean energy, and far softer ones the atoms' motion, so that Huang–Rhys factor can't be trusted. This isn't the light of a transition within Pt's own d or f shells, which wasn't calculated. In our tests of an earlier version of this method in GaN, emission peaks were 0.15 to 0.9 eV too low, or 4 to 26% of its gap.", "Where Pt has a partly filled d or f shell, its levels are less sure, since r²SCAN misplaces such a shell.", "O₂ is taken as no richer than at 1000 K and 1 bar, and all else is at 0 K. With the Fermi level less than 0.71 eV above the valence-band top, or less than 1.26 eV below the conduction-band bottom, its energy is below zero, so it would form until it had pushed the Fermi level back.", "The level (+3/+2) lies inside r²SCAN's own valence band, and would leave the gap if it moved with that edge to HSE06's. By this method, the last hole at a charge of +3 is bound hardly more deeply, if at all, than one that traps itself in the perfect crystal, which gains 0.48 eV with its self-interaction avoided. So it may belong or pass to the host, and that charge may not be stable. The charge 0 is stable by only 0.01 eV, which is within this method's error, so it may not be stable at all. Its structure at a charge of −3 isn't described here, and may differ by bonds that are broken or made. HSE06 often makes so wide a gap too narrow, by a few tenths of an eV or, in the widest, by over 2 eV, so levels may lie further from one edge or both than is given, and one just inside the true gap may be missed. The edges' error also passes into the formation energies of charged states, and of those with a shallow or localised carrier.", "The chemical potentials rest on energies at 0 K in r²SCAN, by our DFT code, of the elements, the host and any competing phases, each relaxed within its symmetry and searched for lower magnetic states in small cells. Those phases were picked from lists of known and predicted crystals by earlier calculations and learned potentials' estimates, so one may have been missed. Unmeasured cells that seem to be only the host with a little of the guest weren't counted.", "The potentials depend on a compound of which our lists have no measured structure. If it isn't really so stable, the defect would usually cost less.", "In our DFT code's runs too the 4f electrons of Dy were held in the core, which can put a potential that is counted from the metal some tenths of an eV off."], "on HSE06": ["Our DFT code then relaxed the perfect cell and eight of the defect's structures in HSE06, on the same lattice. The perfect cell's atoms hardly moved. The valence-band top and the gap of 5.46 eV are HSE06's by our DFT code for the crystal's own cell, whose atoms were relaxed likewise, but on a k-mesh and with its symmetry kept. That widened the gap by 0.01 eV. The 4f electrons of Dy are held in the core, so any band edge, level or trapping that they would bring is left out.", "At each structure's end our DFT code searched for a lower electronic state, with the net spin free. The atoms were held in that search, so it can miss a state that is lower only once they have moved. For the states that count it found none more than 0.03 eV lower.", "At a charge of +3 the defect was also relaxed from the structure and spin that it has in DD-RSH-CAM, which gave no clearly lower state that it holds tightly.", "With r²SCAN, VASP also relaxed the states that are stable or nearly so in a larger supercell, of 160 atoms whose images lie 15.0 Å apart, and corrected them likewise. That changed their energies by +0.11 eV at +3, +0.06 eV at +2, 0.00 eV at +1, 0.00 eV at 0, +0.03 eV at −1, +0.04 eV at −2 and +0.03 eV at −3. HSE06 wasn't run in that cell, and its energies at those charges are given the same changes. Any other charge takes the change of the nearest one that was repeated.", "As the Fermi level rises through the gap, the defect's charge goes from +3 to +2, then +1, then −1, then −3. (+3/+2) lies 0.07 eV above the valence-band top and 5.39 eV below the conduction-band bottom. (+2/+1) lies 0.98 eV above the valence-band top and 4.48 eV below the conduction-band bottom. (+1/−1) lies 2.64 eV above the valence-band top and 2.83 eV below the conduction-band bottom. It takes more than one electron at once, but there the charge 0 lies 0.05 eV higher, so near that a negative U isn't shown. (−1/−3) lies 3.90 eV above the valence-band top and 1.56 eV below the conduction-band bottom. It takes more than one electron at once (negative U), and there the charge −2 lies 0.20 eV higher.", "Counting from the valence-band top, the study from r²SCAN's energies, in HSE06's gap of 5.45 eV on r²SCAN's structure, has (+3/+2) at 0.43 eV; (+2/+1) at 1.20 eV; (+1/0) at 2.59 eV; (0/−1) at 2.61 eV; (−1/−3) at 3.78 eV.", "At a charge of +1, it has 6 O at 2.07 Å, where Dy had 6 O at 2.25 to 2.34 Å. At a charge of +2, with one unpaired electron and 47% of the atoms' spin on one Pt, it has 6 O at 1.97 to 2.07 Å, where Dy had 6 O at 2.25 to 2.34 Å. At a charge of +3, with two unpaired electrons and 79% of the atoms' spin on one Pt and two O, it has 6 O at 1.88 to 2.06 Å, where Dy had 6 O at 2.25 to 2.34 Å. At a charge of −1, it has 4 O at 1.99 to 2.09 Å, where Dy had 6 O at 2.25 to 2.34 Å (of which 2 O are now 3.33 Å away), and lies 0.8 Å off the site. At a charge of −3, it has 2 O at 2.00 to 2.03 Å, where Dy had 6 O at 2.25 to 2.34 Å (of which 4 O are now 2.82 to 3.77 Å away), and lies 1.3 Å off the site.", "The defect's own relaxation in HSE06 gained 0.17 eV at +3, 0.09 eV at +2, 0.05 eV at +1, 0.05 eV at 0, 0.03 eV at −1, 0.01 eV at −2 and 0.02 eV at −3.", "The following capture's numbers are only for information, and aren't settled, since one of its two states isn't counted as stable. At a charge of +1 the defect can capture an electron from the conduction-band bottom, which frees 2.78 eV. The atoms then move, by 4.5 amu^½ Å in mass-weighted distance, and give 1.96 eV to phonons, so the emission peaks at 0.81 eV. Of that relaxation, 0.31 eV is the correction for the cell's size, mostly for the ions' polarisation beyond it. The motion and its forces are only those within the cell. By the forces that set off that motion, the phonons' mean energy is 56 meV, and so the Huang–Rhys factor is 35. That makes the band 0.78 eV wide at half its height in the cold, and 0.87 eV at 300 K. The two states' parabolas cross 0.08 eV up, which is the classical barrier to capture without light. Any error in HSE06's gap passes into these energies. This capture is at the level (+1/0), 2.69 eV above the valence-band top and 2.78 eV below the conduction-band bottom. That isn't among the levels above, since the state at a charge of 0 misses being stable by 0.05 eV where it comes nearest.", "Where Pt has a partly filled d or f shell, its levels are less sure, since its starting structures and spins come from semilocal functionals, and a hybrid too can misplace such a shell. That near the valence-band top, and at so high a charge, (+3/+2) may not lie in the gap at all, given the error of the correction for the cell's size.", "In the study in r²SCAN, the last hole at a charge of +3 is bound hardly more deeply, if at all, than one that traps itself in the perfect crystal, which gains 0.48 eV with its self-interaction avoided. So it may belong or pass to the host, and that charge may not be stable. HSE06 often makes so wide a gap too narrow, by a few tenths of an eV or, in the widest, by over 2 eV, so levels may lie further from one edge or both than is given, and one just inside the true gap may be missed.", "The search can miss holes that are trapped on separate anions, and the hybrid was given a further start for them only where its notes say so, on one choice of atoms. So a state with several holes may lie lower than any here, by some tenths of an eV or more, which would move or add levels on the valence band's side."], "on DD-RSH-CAM": ["Our DFT code then relaxed the perfect cell and eight of the defect's structures in DD-RSH-CAM, on the same lattice. The perfect cell's atoms hardly moved. The valence-band top and the gap of 6.73 eV are DD-RSH-CAM's by our DFT code for the crystal's own cell, whose atoms were relaxed likewise, but on a k-mesh and with its symmetry kept. That narrowed the gap by 0.01 eV. The 4f electrons of Dy are held in the core, so any band edge, level or trapping that they would bring is left out. DD-RSH-CAM's share of exact exchange falls from 100% at short range to 25% at long range, which is the inverse of the crystal's electronic permittivity, and is half way between at 0.3 Å.", "At each structure's end our DFT code searched for a lower electronic state, with the net spin free. The atoms were held in that search, so it can miss a state that is lower only once they have moved. For the states that count it found none more than 0.03 eV lower.", "At a charge of +3 the defect was also relaxed from the structure and spin that it has in HSE06, which gave no clearly lower state that it holds tightly.", "With r²SCAN, VASP also relaxed the states that are stable or nearly so in a larger supercell, of 160 atoms whose images lie 15.0 Å apart, and corrected them likewise. That changed their energies by +0.11 eV at +3, +0.06 eV at +2, 0.00 eV at +1, 0.00 eV at 0, +0.03 eV at −1, +0.04 eV at −2 and +0.03 eV at −3. DD-RSH-CAM wasn't run in that cell, and its energies at those charges are given the same changes. Any other charge takes the change of the nearest one that was repeated.", "As the Fermi level rises through the gap, the defect's charge goes from +3 to +2, then +1, then 0, then −1, then −3. (+3/+2) lies 0.99 eV above the valence-band top and 5.74 eV below the conduction-band bottom. (+2/+1) lies 1.68 eV above the valence-band top and 5.04 eV below the conduction-band bottom. (+1/0) lies 3.44 eV above the valence-band top and 3.29 eV below the conduction-band bottom. (0/−1) lies 3.53 eV above the valence-band top and 3.20 eV below the conduction-band bottom. (−1/−3) lies 4.89 eV above the valence-band top and 1.84 eV below the conduction-band bottom. It takes more than one electron at once (negative U), and there the charge −2 lies 0.13 eV higher.", "Counting from the valence-band top, the study from r²SCAN's energies, in HSE06's gap of 5.5 eV, has (+3/+2) at 0.43 eV; (+2/+1) at 1.20 eV; (+1/0) at 2.59 eV; (0/−1) at 2.61 eV; (−1/−3) at 3.78 eV. That puts (+3/+2) 5.02 eV, (+2/+1) 4.25 eV, (+1/0) 2.86 eV, (0/−1) 2.84 eV and (−1/−3) 1.67 eV below HSE06's conduction-band bottom.", "At a charge of +1, it has 6 O at 2.05 Å, where Dy had 6 O at 2.25 to 2.34 Å. At a charge of +2, with one unpaired electron and 85% of the atoms' spin on one Pt and two O, it has 6 O at 1.96 to 2.06 Å, where Dy had 6 O at 2.25 to 2.34 Å. At a charge of +3, with two unpaired electrons and 91% of the atoms' spin on two O and one Pt, it has 6 O at 1.89 to 2.05 Å, where Dy had 6 O at 2.25 to 2.34 Å. At a charge of −1, it has 4 O at 1.98 to 2.09 Å, where Dy had 6 O at 2.25 to 2.34 Å (of which 2 O are now 3.33 Å away), and lies 0.8 Å off the site.", "The defect's own relaxation in DD-RSH-CAM gained 0.45 eV at +3, 0.19 eV at +2, 0.12 eV at +1, 0.09 eV at 0, 0.05 eV at −1, 0.03 eV at −2 and 0.02 eV at −3.", "At a charge of 0 the defect can capture a hole from the valence-band top, which frees 3.44 eV. The atoms then move, by 4.6 amu^½ Å in mass-weighted distance, and give 2.06 eV to phonons, so the emission peaks at 1.38 eV. Of that relaxation, 0.34 eV is the correction for the cell's size, mostly for the ions' polarisation beyond it. The motion and its forces are only those within the cell. By the forces that set off that motion, the phonons' mean energy is 41 meV, and so the Huang–Rhys factor is 50. That makes the band 0.68 eV wide at half its height in the cold, and 0.84 eV at 300 K. The two states' parabolas cross 0.23 eV up, which is the classical barrier to capture without light. Any error in DD-RSH-CAM's gap passes into these energies. Stiff modes rule the phonons' mean energy, so the Huang–Rhys factor is a lower bound. This isn't the light of a transition within Pt's own d or f shells, which wasn't calculated. This hybrid's light, as it's calculated here, wasn't checked against measurement.", "Where Pt has a partly filled d or f shell, its levels are less sure, since its starting structures and spins come from semilocal functionals, and a hybrid too can misplace such a shell.", "The charge 0 is stable by only 0.04 eV, which is within this method's error, so it may not be stable at all. In the study in r²SCAN, the last hole at a charge of +3 is bound hardly more deeply, if at all, than one that traps itself in the perfect crystal, which gains 0.48 eV with its self-interaction avoided. So it may belong or pass to the host, and that charge may not be stable. In our tests on oxides of Zn, Cd or main-group metals, DD-RSH-CAM's gap was usually wider than the measured one, in nine of them by 0.7 eV on average. So this gap may be too wide, and levels may lie nearer one edge or both than is given.", "The search can miss holes that are trapped on separate anions, and the hybrid was given a further start for them only where its notes say so, on one choice of atoms. So a state with several holes may lie lower than any here, by some tenths of an eV or more, which would move or add levels on the valence band's side.", "No charge more positive than +3 was calculated, though it may reach one, so a level may be missing, and the formation energy too high."]}, "run_times": ["HSE06 single point, with a search for lower states, in our DFT code, 2 runs (80 atoms): 390 to 953 s each on 8 vCPUs (AMD EPYC).", "HSE06 relaxation, with a search for lower states, in our DFT code, 9 runs (80 atoms): 262 to 5,172 s each on 8 vCPUs (AMD EPYC, Intel Xeon).", "HSE06 band edges of the host in our DFT code (40 atoms): 62 s on 16 vCPUs (AMD EPYC).", "HSE06 relaxation of the host's own cell in our DFT code (40 atoms): 125 s on 8 vCPUs (AMD EPYC).", "HSE06 band edges of the host in our DFT code (40 atoms): 200 s on 8 vCPUs (Intel Xeon).", "DD-RSH-CAM single point, with a search for lower states, in our DFT code, 2 runs (80 atoms): 402 to 574 s each on 8 vCPUs (AMD EPYC, Intel Xeon).", "DD-RSH-CAM relaxation, with a search for lower states, in our DFT code, 9 runs (80 atoms): 232 to 4,934 s each on 8 vCPUs (AMD EPYC, Intel Xeon).", "DD-RSH-CAM band edges of the host in our DFT code (40 atoms): 78 s on 16 vCPUs (AMD EPYC).", "DD-RSH-CAM relaxation of the host's own cell in our DFT code (40 atoms): 244 s on 8 vCPUs (AMD EPYC).", "DD-RSH-CAM band edges of the host in our DFT code (40 atoms): 572 s on 8 vCPUs (Intel Xeon).", "HSE06 single point of a reference in our DFT code, 2 runs (1 to 2 atoms): 17 to 31 s each on 8 vCPUs (AMD EPYC).", "r²SCAN single point, with a search for lower states, in our DFT code, 7 runs (80 atoms): 86 to 640 s each on 8 vCPUs (Intel Xeon).", "r²SCAN single point of a reference in our DFT code, 2 runs (1 to 2 atoms): 3 to 6 s each on 8 vCPUs (AMD EPYC).", "G₀W₀ of the host in our DFT code (40 atoms): 50 s on 16 vCPUs (AMD EPYC).", "G₀W₀ of a doped supercell in our DFT code, 3 runs (80 atoms): 132 to 137 s each on 16 vCPUs (AMD EPYC)."]}